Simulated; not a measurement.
{"material": "amorphous Ga₀.₈Zn₀.₂O₁.₄ on GaN", "family": "amorphous insulators on GaN and silicon carbide", "design": {"channel": "GaN", "host": "Ga", "guest": "Zn", "share": 0.2, "nitrogen": 0}, "what": "one cell of amorphous Ga₀.₈Zn₀.₂O₁.₄", "formula": "Ga44Zn11O77", "method": "Quenched from the melt with the learned potential PET-MAD, which also gave the vibrations, and relaxed with its cell in r²SCAN (our DFT code). The gap with vibrations is from one snapshot, so its difference from the gap at rest is noisy. A gap is at Γ. It passes over one filled level for every 20 anions, and up to as many empty ones that are spread over fewer than ten atoms. The optical permittivity is from r²SCAN in VASP.", "check_against_measurements": {"summary": "Barriers for holes were compared with 18 photoemission values from three groups, mostly of simple oxides on GaN. A change of insulator within one group's values was 0.63 eV off, against 1.03 eV for predicting no change, but among the metal oxides alone it was hardly better than predicting no change. Barriers for electrons failed the same check (1.6 eV off, no better than no change), and oxynitrides, the interface's own dipole and the other properties are unchecked.", "properties": {"barrier for holes": {"bar": "missed, with an error in a change of 0.63 eV, where 0.5 was allowed and predicting no change gives 1.03", "least_change_taken_as_resolved": "0.65 eV"}}, "failed": {"barrier for electrons": "an error in a change of 1.63 eV, against a bar of 0.50 and 1.60 for predicting no change"}}, "known_limit": "Against 12 measured cases on GaN and SiC, ten of this method's conduction edges were within about 0.8 eV, as often high as low. MgO's was about 3 eV too low, and that of an oxide of Al and Ti 1.5 eV too high. So a change in the barrier for electrons between insulators was no better than predicting none.", "caveats": ["By our own rule, a cell is partly crystallised if its cations' strongest Bragg peak is over half a perfect crystal's. Glassy ones have 0.15 to 0.4 of it, and some lie between.", "The hybrid's gaps of these glasses can miss those of real films by about 2 eV either way. Silica's is 9.9 eV against a measured 8.9 (Afanas'ev and Stesmans, 2000), and MgO's barriers on GaN are 2.3 eV for holes and 0.1 for electrons, against a measured 1.2 and 2.8 (Supardan and colleagues, 2019)."], "quench_ps": 15.0, "partly_crystallised": false, "density_g_cm3": 4.882, "optical_permittivity_zz": 3.378, "gap_ev": {"r2scan": 2.477, "hse06": 3.67, "dielectric_dependent_pbe0": 4.865, "dielectric_dependent_pbe0_with_vibrations": 4.627}, "cations": {"Ga": {"anions_around": 4.386, "median_bond_angstrom": 1.877}, "Zn": {"anions_around": 4.091, "median_bond_angstrom": 1.992}}, "largest_force_left_ev_angstrom": 0.018, "structure_from_learned_potential": {"lattice_angstrom": [[11.968, 0.0, 0.0], [0.0, 11.968, 0.0], [0.0, 0.0, 11.968]], "sites_fractional": [["Zn", 0.7095, 0.502, 0.4837], ["O", 0.3639, 0.0659, 0.7544], ["Ga", 0.8444, 0.6087, 0.0696], ["Ga", 0.2089, 0.3017, 0.9113], ["O", 0.5062, 0.2317, 0.0851], ["O", 0.695, 0.5916, 0.0912], ["Ga", 0.0763, 0.9048, 0.6945], ["O", 0.0132, 0.6885, 0.4163], ["O", 0.269, 0.767, 0.0226], ["O", 0.8266, 0.9722, 0.5175], ["Ga", 0.0644, 0.4561, 0.0783], ["Zn", 0.3146, 0.1286, 0.3898], ["Ga", 0.0744, 0.2741, 0.3318], ["O", 0.9151, 0.3074, 0.338], ["O", 0.1797, 0.954, 0.868], ["O", 0.3712, 0.0244, 0.99], ["Ga", 0.6485, 0.764, 0.4081], ["Ga", 0.3384, 0.9516, 0.8567], ["O", 0.8486, 0.4406, 0.5435], ["O", 0.3667, 0.3856, 0.2302], ["Zn", 0.4766, 0.4358, 0.351], ["Ga", 0.1609, 0.6591, 0.3999], ["Ga", 0.1251, 0.9396, 0.0146], ["O", 0.7653, 0.2123, 0.5055], ["Zn", 0.0227, 0.7779, 0.2], ["Ga", 0.2319, 0.3742, 0.487], ["Ga", 0.3346, 0.5284, 0.6292], ["O", 0.5082, 0.1491, 0.4254], ["O", 0.2049, 0.5092, 0.3806], ["O", 0.3667, 0.2827, 0.8738], ["Ga", 0.5156, 0.0114, 0.4884], ["Ga", 0.231, 0.4508, 0.2414], ["O", 0.9207, 0.4777, 0.0412], ["O", 0.238, 0.6291, 0.7211], ["Ga", 0.1405, 0.5205, 0.7687], ["O", 0.0701, 0.3084, 0.4906], ["O", 0.3636, 0.998, 0.5059], ["O", 0.6327, 0.7648, 0.5712], ["O", 0.1866, 0.9471, 0.1564], ["Ga", 0.5786, 0.6533, 0.6533], ["O", 0.9478, 0.2062, 0.6175], ["O", 0.6143, 0.915, 0.4263], ["O", 0.7448, 0.1288, 0.0538], ["O", 0.7841, 0.8562, 0.7134], ["O", 0.9713, 0.9975, 0.7896], ["Zn", 0.7078, 0.7591, 0.902], ["Ga", 0.2782, 0.0438, 0.6292], ["Ga", 0.8992, 0.7567, 0.6727], ["O", 0.1337, 0.2252, 0.7952], ["O", 0.5955, 0.3727, 0.4555], ["Ga", 0.1048, 0.2148, 0.6273], ["Ga", 0.8355, 0.1046, 0.592], ["Ga", 0.7947, 0.3605, 0.2534], ["O", 0.5482, 0.4886, 0.2114], ["Ga", 0.6562, 0.2207, 0.128], ["Ga", 0.2687, 0.8081, 0.1679], ["Ga", 0.8704, 0.4886, 0.6883], ["O", 0.7653, 0.0999, 0.7328], ["O", 0.3882, 0.8141, 0.8038], ["Zn", 0.4513, 0.1645, 0.941], ["O", 0.5905, 0.0073, 0.6263], ["Zn", 0.8877, 0.623, 0.3452], ["O", 0.3835, 0.5907, 0.9322], ["O", 0.258, 0.7333, 0.4933], ["O", 0.7794, 0.5045, 0.3068], ["Ga", 0.4039, 0.4428, 0.8738], ["Ga", 0.6524, 0.5936, 0.2525], ["O", 0.2357, 0.4484, 0.8747], ["O", 0.1232, 0.0572, 0.6574], ["O", 0.6225, 0.5032, 0.6405], ["Ga", 0.4678, 0.7133, 0.8918], ["Ga", 0.523, 0.3853, 0.5981], ["O", 0.8517, 0.6872, 0.9363], ["Ga", 0.5534, 0.823, 0.1399], ["Ga", 0.7005, 0.9026, 0.5818], ["O", 0.0981, 0.3716, 0.2087], ["O", 0.5716, 0.9772, 0.1133], ["O", 0.8258, 0.6302, 0.6661], ["O", 0.0036, 0.4569, 0.7617], ["O", 0.2339, 0.2722, 0.3662], ["O", 0.1963, 0.5318, 0.1086], ["O", 0.0611, 0.3231, 0.9884], ["Zn", 0.9201, 0.4002, 0.8983], ["O", 0.2293, 0.8842, 0.6516], ["Ga", 0.0996, 0.2046, 0.0915], ["O", 0.3637, 0.1144, 0.2297], ["Ga", 0.6091, 0.1218, 0.7286], ["Ga", 0.8224, 0.9742, 0.8065], ["O", 0.4264, 0.6574, 0.624], ["Zn", 0.3729, 0.2391, 0.7146], ["Zn", 0.2431, 0.8834, 0.4587], ["O", 0.1851, 0.016, 0.3979], ["O", 0.2483, 0.2444, 0.059], ["Ga", 0.6595, 0.0238, 0.9915], ["O", 0.4241, 0.4369, 0.7203], ["O", 0.5972, 0.6616, 0.8102], ["Ga", 0.902, 0.3064, 0.4978], ["Ga", 0.0989, 0.0043, 0.276], ["O", 0.5761, 0.0896, 0.8747], ["Ga", 0.4178, 0.008, 0.1361], ["Ga", 0.6123, 0.4594, 0.0727], ["Ga", 0.3077, 0.7531, 0.6627], ["O", 0.0173, 0.7774, 0.7742], ["O", 0.5348, 0.2458, 0.6725], ["O", 0.9926, 0.8406, 0.5777], ["O", 0.8055, 0.7565, 0.4111], ["Ga", 0.0004, 0.7292, 0.9181], ["O", 0.0663, 0.0866, 0.9962], ["O", 0.9229, 0.6575, 0.1884], ["Ga", 0.0872, 0.0862, 0.8383], ["O", 0.7487, 0.9184, 0.9268], ["O", 0.1769, 0.7348, 0.2613], ["O", 0.2021, 0.445, 0.6233], ["O", 0.7288, 0.36, 0.107], ["O", 0.6898, 0.245, 0.2788], ["Ga", 0.9292, 0.8445, 0.4357], ["O", 0.0649, 0.1501, 0.2315], ["O", 0.5615, 0.7749, 0.9955], ["O", 0.0989, 0.6089, 0.9172], ["Ga", 0.3703, 0.2512, 0.1602], ["O", 0.7918, 0.4209, 0.8046], ["O", 0.9859, 0.9044, 0.3031], ["Ga", 0.6375, 0.2262, 0.4215], ["O", 0.5527, 0.4376, 0.9331], ["Zn", 0.6506, 0.4894, 0.8124], ["O", 0.629, 0.7497, 0.2461], ["O", 0.2639, 0.2123, 0.5942], ["Ga", 0.2387, 0.6214, 0.9843], ["O", 0.0278, 0.8252, 0.0351], ["O", 0.6127, 0.6093, 0.4072], ["O", 0.3913, 0.4315, 0.5031], ["O", 0.409, 0.8631, 0.1984]]}, "structure_after_r2scan": {"lattice_angstrom": [[11.985, 0.068, -0.201], [0.068, 12.019, 0.16], [-0.201, 0.16, 11.856]], "sites_fractional": [["Zn", 0.7076, 0.5032, 0.4846], ["O", 0.3603, 0.0642, 0.7513], ["Ga", 0.8428, 0.6022, 0.0678], ["Ga", 0.2106, 0.3029, 0.9087], ["O", 0.5049, 0.2287, 0.0856], ["O", 0.6937, 0.5942, 0.0903], ["Ga", 0.0742, 0.9085, 0.6931], ["O", 0.0196, 0.673, 0.4187], ["O", 0.2654, 0.7659, 0.0206], ["O", 0.8161, 0.9876, 0.5404], ["Ga", 0.0688, 0.4715, 0.0607], ["Zn", 0.3046, 0.1213, 0.383], ["Ga", 0.0678, 0.2716, 0.3284], ["O", 0.9132, 0.3103, 0.3374], ["O", 0.1767, 0.9576, 0.8659], ["O", 0.3661, 0.0232, 0.9906], ["Ga", 0.6564, 0.7686, 0.4094], ["Ga", 0.3356, 0.9512, 0.8578], ["O", 0.8538, 0.4488, 0.5395], ["O", 0.372, 0.373, 0.2357], ["Zn", 0.4781, 0.4347, 0.3476], ["Ga", 0.167, 0.6468, 0.3932], ["Ga", 0.1246, 0.9442, 0.014], ["O", 0.7665, 0.2245, 0.5122], ["Zn", 0.0217, 0.7733, 0.1905], ["Ga", 0.237, 0.3641, 0.4873], ["Ga", 0.3384, 0.5357, 0.6185], ["O", 0.5114, 0.1533, 0.4283], ["O", 0.2033, 0.4971, 0.3745], ["O", 0.3668, 0.2839, 0.8721], ["Ga", 0.5153, 0.0137, 0.4883], ["Ga", 0.2315, 0.4316, 0.2401], ["O", 0.917, 0.4704, 0.0441], ["O", 0.2398, 0.6283, 0.7219], ["Ga", 0.1482, 0.5097, 0.746], ["O", 0.0687, 0.3037, 0.4892], ["O", 0.3626, 0.9994, 0.5025], ["O", 0.6451, 0.7653, 0.5737], ["O", 0.188, 0.9439, 0.1582], ["Ga", 0.5822, 0.6555, 0.6521], ["O", 0.9462, 0.2171, 0.6305], ["O", 0.612, 0.917, 0.4277], ["O", 0.7437, 0.1312, 0.0606], ["O", 0.782, 0.855, 0.7316], ["O", 0.9696, 0.0047, 0.7831], ["Zn", 0.7103, 0.7673, 0.896], ["Ga", 0.2757, 0.0409, 0.623], ["Ga", 0.8964, 0.761, 0.6806], ["O", 0.1377, 0.224, 0.7914], ["O", 0.5952, 0.3763, 0.4574], ["Ga", 0.103, 0.2137, 0.6264], ["Ga", 0.8324, 0.117, 0.6094], ["Ga", 0.7917, 0.3638, 0.2516], ["O", 0.5411, 0.5005, 0.2078], ["Ga", 0.6548, 0.2229, 0.1301], ["Ga", 0.269, 0.8031, 0.1676], ["Ga", 0.8724, 0.4934, 0.6864], ["O", 0.7602, 0.1064, 0.7479], ["O", 0.3851, 0.8149, 0.8049], ["Zn", 0.4489, 0.1618, 0.943], ["O", 0.5829, 0.0044, 0.6343], ["Zn", 0.8891, 0.614, 0.3429], ["O", 0.3858, 0.5906, 0.933], ["O", 0.2562, 0.7258, 0.4912], ["O", 0.7746, 0.5047, 0.3073], ["Ga", 0.4034, 0.4444, 0.8703], ["Ga", 0.6497, 0.5991, 0.2529], ["O", 0.2364, 0.4501, 0.8691], ["O", 0.1223, 0.0579, 0.6451], ["O", 0.6229, 0.5049, 0.6408], ["Ga", 0.4716, 0.7108, 0.8905], ["Ga", 0.5231, 0.3873, 0.5998], ["O", 0.8519, 0.6884, 0.9366], ["Ga", 0.5553, 0.8234, 0.1363], ["Ga", 0.6987, 0.9078, 0.5911], ["O", 0.0957, 0.3613, 0.1959], ["O", 0.5703, 0.9773, 0.1164], ["O", 0.8258, 0.6348, 0.6684], ["O", 0.0079, 0.4645, 0.7604], ["O", 0.2287, 0.268, 0.3617], ["O", 0.211, 0.5189, 0.108], ["O", 0.0641, 0.3308, 0.9773], ["Zn", 0.9231, 0.3965, 0.8977], ["O", 0.2253, 0.8823, 0.6451], ["Ga", 0.0986, 0.2166, 0.0931], ["O", 0.3652, 0.1071, 0.2314], ["Ga", 0.6041, 0.1193, 0.7337], ["Ga", 0.824, 0.9773, 0.8163], ["O", 0.4285, 0.6643, 0.6245], ["Zn", 0.3723, 0.2361, 0.7152], ["Zn", 0.2407, 0.8772, 0.4592], ["O", 0.1794, 0.0101, 0.3973], ["O", 0.2489, 0.2439, 0.0588], ["Ga", 0.6614, 0.0247, 0.9989], ["O", 0.4248, 0.4426, 0.7173], ["O", 0.5993, 0.663, 0.8108], ["Ga", 0.9028, 0.3117, 0.4998], ["Ga", 0.0938, 1.0, 0.2712], ["O", 0.5704, 0.0843, 0.8795], ["Ga", 0.4162, 0.0026, 0.1383], ["Ga", 0.6076, 0.4667, 0.0726], ["Ga", 0.3076, 0.7536, 0.669], ["O", 0.0203, 0.7807, 0.7798], ["O", 0.5322, 0.2466, 0.6753], ["O", 0.9854, 0.8413, 0.5786], ["O", 0.8124, 0.7512, 0.4077], ["Ga", 0.9999, 0.7286, 0.9242], ["O", 0.0681, 0.0935, 0.9973], ["O", 0.9276, 0.6495, 0.1862], ["Ga", 0.0832, 0.0911, 0.8403], ["O", 0.7545, 0.9222, 0.9394], ["O", 0.177, 0.725, 0.255], ["O", 0.2044, 0.4538, 0.6103], ["O", 0.7221, 0.3631, 0.1059], ["O", 0.6876, 0.2502, 0.2816], ["Ga", 0.9477, 0.8169, 0.4298], ["O", 0.0598, 0.1472, 0.2295], ["O", 0.5626, 0.7807, 0.991], ["O", 0.0911, 0.6037, 0.9476], ["Ga", 0.3734, 0.2445, 0.1606], ["O", 0.796, 0.4211, 0.8008], ["O", 0.9908, 0.8922, 0.2996], ["Ga", 0.6382, 0.2304, 0.4247], ["O", 0.5531, 0.4386, 0.9306], ["Zn", 0.6543, 0.4881, 0.8141], ["O", 0.6383, 0.7546, 0.2449], ["O", 0.2619, 0.221, 0.5919], ["Ga", 0.2434, 0.6193, 0.9879], ["O", 0.0242, 0.8336, 0.0323], ["O", 0.6131, 0.6157, 0.408], ["O", 0.3915, 0.4331, 0.5004], ["O", 0.4107, 0.8552, 0.1956]]}, "run_times": ["r²SCAN and HSE06 on the channel's crystal in our DFT code (4 atoms): 11 s on 16 vCPUs (Intel Xeon).", "melt, quench and vibrations of the glass with PET-MAD, 6 runs (132 atoms): 1,485 to 2,927 s each on 4 vCPUs (AMD EPYC, Intel Xeon).", "r²SCAN relaxation of the glass in our DFT code, 6 runs (132 atoms): 307 to 552 s each on 16 vCPUs (Intel Xeon).", "levels of the glass in our DFT code, once with HSE06 and twice with dielectric-dependent PBE0, 6 runs (132 atoms): 483 to 1,425 s each on 16 vCPUs (AMD EPYC, Intel Xeon).", "melt and quench of the insulator on the channel with PET-MAD, 10 runs (309 atoms): 1,252 to 4,178 s each on 16 vCPUs (AMD EPYC, Intel Xeon).", "r²SCAN relaxation of the stack in our DFT code, 10 runs (399 atoms): 304 to 793 s each on 16 vCPUs (AMD EPYC, Intel Xeon)."]}